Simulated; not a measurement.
{"formula": "LaCO", "space_group": "C2/m", "property": "point defect", "of": {"defect": "N on O's site"}, "method": {"name": "r²SCAN supercell at one k-point, searched from several starting structures in PBEsol, relaxed in VASP, given its energies by single points in our DFT code, corrected for its size, and set against HSE06's band edges", "program": "VASP 6.6.1 for the supercells' structures, with our DFT code for their energies, our DFT code for the band edges and the permittivity, and pydefect 0.10.1 for the correction", "known_error": "Twenty-four acceptors' levels were 0.26 eV from measured ones on average, and mostly too deep; formation energies were 0.5 eV off for Schottky and Frenkel pairs, nearly all in halides, and a like calculation of neutral oxygen vacancies was 0.8 eV off. All those tests but the oxygen vacancies' had VASP's energies for the supercells, and not our DFT code's. The cells weren't relaxed again in our DFT code, which would usually change the energies only slightly."}, "notes": ["Charges from +3 to −1 were calculated, in a supercell of 48 atoms whose images lie 9.7 Å apart. There, at one mean-value k-point, away from Γ, VASP relaxed 21 defect structures with PBEsol, and then, with r²SCAN, the best at each charge that the defect held. A relaxation stops, often at its first step in the second functional, once it is predicted to gain under 4 meV more in the first or 8 meV in the second, and that gain is counted. One that runs out of steps may have up to 50 meV left. The size correction (after Kumagai and Oba) uses a static permittivity of 12.9 to 15.1 by axis.", "The remaining notes are on the crystal's structure and ground state.", "The gap in r²SCAN is typically 20 to 30% too narrow, by our tests."], "caution": "Some of these results are doubtful; see the notes after them.", "structure": {"cell": {"a": 7.087, "b": 4.003, "c": 7.351, "beta": 95.47}, "sites": [["La", "4i", 0.184, 0, 0.2077], ["C", "4i", 0.4594, 0, 0.5718], ["O", "4i", 0.1524, 0, 0.8794]], "relaxed_in": "r²SCAN", "starting_structure": "a calculated one from the Materials Project"}, "values": {"host_band_gap_eV": 4.42, "stable_charges": [3, -1], "transition_levels": [{"charges": "+3/-1", "above_valence_band_eV": 2.44, "below_conduction_band_eV": 1.98}], "formation_energy_with_fermi_level_at_valence_band_top_eV": {"+3": null, "+2": null, "0": 2.29, "-1": 4.08}, "formation_energy_with_fermi_level_in_mid_gap_eV": null, "growth_for_these_energies": {"favours_the_defect": "most", "chemical_potentials_from_elements_at_0_K_eV": {"N": -2.3, "O": -5.59}, "in_equilibrium_with": ["the phases into which the crystal would decompose, in its place", "solid LaC₄ from our own calculations", "solid LaC₂ from the Materials Project", "solid La₂O₃ from the Materials Project", "solid La₃ON₂ from Alexandria"]}}, "ground_state": {"method": "r²SCAN", "program": "our DFT code", "energy_above_hull_meV_per_atom": 34, "magnetic_order": "none"}, "notes_on_the_results": {"notes": ["Aligned by the mean electrostatic potential, HSE06's valence-band top lies 0.63 eV below r²SCAN's, and its conduction-band bottom 0.38 eV above r²SCAN's, whose gap is 3.41 eV with the supercell's settings. Unless it is said below, a deep level stays put while those edges move, so its depth changes by that edge's shift.", "The formation energies and levels are from single points in our DFT code with r²SCAN, at the same k-point, on the structures that VASP relaxed: the perfect cell's and the defect's at charges of +3, +2, +1, 0 and −1. The elements' energies are our DFT code's too, as the chemical potentials are. The structures, the spins and the orbitals that decide which states count are VASP's. So are r²SCAN's own gap and band edges above.", "The level (+3/−1) takes more than one electron at once, but a charge between may be stable, so a negative U isn't shown.", "At a charge of −1, it has 4 La at 2.34 to 2.39 Å and 1 O at 2.99 Å, where O had 4 La at 2.40 to 2.43 Å and 1 O at 2.92 Å. At a charge of +3, it has 2 C at 1.35 Å and 1 La at 2.51 Å, where O had 4 La at 2.40 to 2.43 Å and 1 O at 2.92 Å (of which 3 La are now 3.00 to 4.48 Å away and 1 O is now 3.94 Å away), and lies 1.8 Å off the site, and 2 C atoms have moved 1.0 Å off their sites.", "These energies put the crystal 34 meV per atom above its competing phases of other formulas, so it is taken as level with them, which narrows the chemical potentials' range or fixes them.", "Much of the conduction-band bottom lies on La, whose 4f levels r²SCAN misplaces, so the defect's levels are less sure than usual.", "With the Fermi level at the valence-band top, the formation energy is 1.23 eV at a charge of +1. By these runs that charge is never stable.", "N₂ and O₂ are taken as no richer than at 1000 K and 1 bar, and all else is at 0 K. With the Fermi level near enough to the valence-band top, or less than 0.34 eV below the conduction-band bottom, its energy is below zero, so it would form until it had pushed the Fermi level back.", "Only the nearest neighbours are listed, so longer bonds may be left out. HSE06 often makes so wide a gap too narrow, by a few tenths of an eV or, in the widest, by over 2 eV, so levels may lie further from one edge or both than is given, and one just inside the true gap may be missed. The edges' error also passes into the formation energies of charged states, and of those with a shallow or localised carrier.", "With two or more holes, this defect may have a lower structure than the search found, since the atoms around it can then bond or move in more ways than were tried. So the values that this is likeliest to change aren't given, and the others are for the structures that were found."]}, "run_times": {"this_property": ["Our DFT code, r²SCAN single point, 7 runs: from 7 s (6 atoms, 96 k-points) to 47 s (48 atoms, 1 k-point, spin-polarised) on 4 vCPUs, summing to 3.4 min.", "Our DFT code, HSE06 single point with band energies (6 atoms, 50 k-points, bands at 3 k-points): 30 s on 16 vCPUs (AMD EPYC).", "Our DFT code, r²SCAN single point with band energies (6 atoms, 192 k-points, bands at 4 k-points): 9 s on 4 vCPUs (AMD EPYC).", "Our DFT code, r²SCAN DFPT Γ-point phonons, permittivity and Born charges with their ground state (6 atoms, 96 k-points, further k-points of its own for the field's response): 13 s on 16 vCPUs (AMD EPYC).", "pydefect, finite-size charge corrections, 26 runs: 2 to 4 s each on 4 vCPUs, summing to 65 s.", "Its runs, timed or not, include those on the perfect crystal, and any on an element, but not those behind its hull of competing phases."]}}